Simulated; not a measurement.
{"property": "binding energies and charge levels of a defect pair", "host": "crystalline InGaZnO₄, with Ga and Zn ordered in rows", "formula": "InGaZnO4", "space_group": "P2/m", "defect": "Al on a site of Ga next to Sn on a site of In", "symbol": "Al_Ga–Sn_In", "method": "The defects' values and the gaps are calculated by DFT, and not measured. The main ones are the hybrid HSE06's, with PBE0's and r²SCAN's beside them where those were obtained. The program is the DFT code, a plane-wave PAW code, at 420 eV, with one mean-value k-point in each supercell. In every functional the cell is held at r²SCAN's lattice, and the host's sites and the distances between them are r²SCAN's. At each charge r²SCAN relaxed many starts in the small cell (sites, bonds made or broken, spins and random moves), and the best of those in the main cell. HSE06 then relaxed the best few at the charges that might be stable, with further starts where a carrier might settle on one atom. PBE0, whose gap is wider, relaxed HSE06's lowest states again. Charged cells have Kumagai and Oba's correction (Phys. Rev. B 89, 195205), by our own code, with the static permittivity. Band edges are the perfect crystal's in the same functional, a hybrid's from a coarse mesh plus r²SCAN's change to a fine one, and they aren't shifted to the measured gap. As a check of the size, r²SCAN's lowest structures were relaxed again in the large cell. There is no spin–orbit coupling, dispersion term or vibrational energy. Each run's spin is collinear and fixed. Open shells with no net spin were tried only on dangling bonds in a covalent crystal, or where some moments had turned over by themselves. Holes on separate anions were mostly tried only with parallel spins, so their net spin is undecided.", "known_error": "Against 60 measured levels of pairs, most of them in Si and none a deep one in an oxide, this method's HSE06 missed by 0.09 eV on average and by at most 0.42, so close levels or spins may be in the wrong order, and 14 of the 60 came out metastable or at or beyond a band's edge. Against 18 measured binding energies HSE06 missed by 0.21 eV on average and by at most 0.74, nearly always binding too strongly. Other functionals' values weren't checked against measurements. Levels in wide-gap oxides and nitrides are probably less sure, since they move with the share of exact exchange. The large cell moved about 95% of r²SCAN's levels and bindings by 0.09 eV or less, though it tends to move a layered host's further. Searching 61 defects again, with three times the random moves, found a lower state in HSE06 for 5 of them, by 0.2 to 0.5 eV, and at 7 of 183 stable charges.", "definitions": "The two parts are nearest neighbours of their kinds of site, and an interstitial lies beside its partner or on an atom beside it. A binding energy is the separate parts' energy less the pair's, so it's positive where they attract. At a fixed charge the parts share it in the cheapest way that their counted states allow, which may leave a hole (h⁺) or an electron (e⁻) to the crystal. At a given Fermi level each has its own stable charge, and electrons come and go at that level. A neutral defect is the lowest of its neutral state and its charged ones with their carriers given to the crystal, at the band's edge or self-trapped. Each charge has the lowest sites, shape and spin that were found for it, so a level may join states on unlike sites. Levels are thermodynamic. Stable charges, structures and unlabelled values are HSE06's. A level at or just beyond an edge is of a localised state, and may lie inside the real gap, above all where HSE06's is too narrow. Another functional's values are for the same charges, from its own valence band, and may lie outside its own gap. They're left out where no such state was obtained in it, or its lowest isn't counted. A state isn't counted if a carrier has over 30% of its weight spread on the far half of the atoms, so shallow, hydrogen-like levels are missing, and such a donor or acceptor shows as charged across the gap. Nor is one in which the host breaks down at an extreme charge, by joining its anions with more holes than the parts bring or by further atoms leaving their sites, though most that have a milder charge's shape do count, as do most pairs with v_O at +2. Such states weren't searched in full. A state's energy is its cell's less the perfect cell's, with its electrons exchanged at the valence band's top and no reservoir for its atoms. Its nearest atoms are in Å from its middle. An atom's moment is the spin in its share of the cell, which can be a neighbour's dangling bond's. A small v is a vacancy.", "notes_with_values_in_HSE06_unless_they_name_another_method": [], "band_gap_eV": {"HSE06": 2.98, "PBE0": 3.68, "r2SCAN": 1.78}, "binding_energies": {"at_fixed_charge": [{"reaction": "Al_Ga(0) + Sn_In(+1) → Al_Ga–Sn_In(+1)", "binding_eV": {"HSE06": 0.01, "PBE0": 0.01, "r2SCAN": 0.01, "r2SCAN_in_the_large_cell": 0.02}}], "by_fermi_level_in_HSE06": [{"fermi_level": "the valence band's top", "reaction": "Al_Ga(0) + Sn_In(+1) → Al_Ga–Sn_In(+1)", "binding_eV": {"HSE06": 0.01}}, {"fermi_level": "mid-gap", "reaction": "Al_Ga(0) + Sn_In(+1) → Al_Ga–Sn_In(+1)", "binding_eV": {"HSE06": 0.01}}, {"fermi_level": "the conduction band's bottom", "reaction": "Al_Ga(0) + Sn_In(+1) → Al_Ga–Sn_In(+1)", "binding_eV": {"HSE06": 0.01}}], "between_neutral_defects_in_HSE06": {"binding_eV": {"HSE06": 0.01}, "with_their_carriers_in_the_crystal": ["Al_Ga–Sn_In(+1)", "Sn_In(+1)"]}, "further_apart_in_r2SCAN": {"charge": 1, "about": "Some pairings beyond nearest neighbours, on the nearest pair's kinds of site, each relaxed once at its spin, with no search. A negative energy means that it's bound more strongly.", "pairings": [{"sites_apart_Å": 4.9, "energy_above_the_nearest_pair_eV": {"r2SCAN": 0.01}}, {"sites_apart_Å": 4.91, "energy_above_the_nearest_pair_eV": {"r2SCAN": 0.01}}]}}, "stable_charges_in_HSE06": [1], "charge_transition_levels": [], "parts_alone": {"Al_Ga": {"stable_charges_in_HSE06": [0], "charge_transition_levels": []}, "Sn_In": {"stable_charges_in_HSE06": [1], "charge_transition_levels": []}}, "states": [{"method": "HSE06", "charge": 1, "stable_for_fermi_levels_eV": [0.0, 2.98], "net_spin_μB": 0, "structure": "One Sn lies on a 6-fold site of In, with 6 O at 2.07 to 2.13 Å. One Al lies on a 5-fold site of Ga, with 5 O at 1.79 to 2.06 Å. Those two atoms are 3.61 Å apart.", "energy_eV": {"HSE06": 2813.71}, "of_which_Kumagai_Oba_correction_eV": 0.107, "nearest_atoms": ["Sn 0.82 0.47 1.54", "Al -0.82 -0.47 -1.54", "O 0.72 0.42 -1.79", "O -2.37 0.46 -1.64", "O -0.79 -2.29 -1.64", "O -0.74 -0.43 0.40", "O -0.82 -0.48 -3.60", "O 2.42 -0.41 0.58", "O -0.77 1.35 2.54", "O 0.85 2.30 0.58", "O 0.79 -1.34 2.54", "O 2.38 1.38 2.67"], "next_state_found": {"method": "HSE06", "higher_by_eV": {"HSE06": 0.04}, "net_spin_μB": 0, "structure": "One Al lies on a 5-fold site of Ga, with 5 O at 1.79 to 2.05 Å. One Sn lies on a 6-fold site of In, with 6 O at 2.06 to 2.12 Å. Those two atoms are 3.60 Å apart."}}], "search": {"charges_tried": [-1, 0, 1], "r2SCAN_relaxations_in_the_small_cell": 132, "r2SCAN_relaxations_in_the_main_cell": 5, "HSE06_relaxations": 2}, "host_crystal": {"lattice": "relaxed in r²SCAN", "primitive_cell_Å": ["6.6339 0.0247 0.0277", "-1.6478 2.8541 0.0000", "1.6985 0.9806 8.6079"], "atoms_Å": ["Ga 1.6543 2.8578 0.0470", "In 1.6927 2.8800 5.5759", "Ga 0.0327 1.9216 2.4968", "O 1.6350 2.8467 2.2002", "O 0.0520 1.9327 0.3436", "O 6.6606 1.9428 4.4664", "O 5.0066 0.9878 6.7130", "Zn 1.6929 0.9774 8.5639", "In 5.0097 2.8923 5.5897", "Zn 3.3403 1.9285 2.5878", "O 5.0529 2.9173 2.3209", "O 3.2680 1.8868 0.2505", "O 3.3670 1.9440 4.5695", "O 1.6662 0.9620 6.5822"], "static_permittivity_in_r2SCAN_xx_yy_zz": [9.2, 9.1, 17.2], "supercells": {"small": {"atoms": 84, "nearest_image_Å": 9.9}, "main": {"atoms": 168, "nearest_image_Å": 13.2, "matrix": [[-2, -3, 1], [0, 3, -1], [-1, -3, -1]], "k_point": [0.147, 0.187, -0.292]}, "large": {"atoms": 336, "nearest_image_Å": 17.3}}}, "run_times": ["search of many r²SCAN relaxations, four at a time, in the small cell, 6 runs (84 atoms): 496 to 2,121 s each on 16 vCPUs (AMD EPYC, Intel Xeon).", "r²SCAN relaxation, in the main cell, 9 runs: 86 to 169 s each on 8 vCPUs (AMD EPYC).", "HSE06 band edges, in the primitive cell (14 atoms): 20 s on 32 vCPUs (AMD EPYC).", "r²SCAN band edges, in the primitive cell, 2 runs (14 atoms): 8 to 75 s each on 32 vCPUs (AMD EPYC).", "HSE06 relaxation, in the main cell, 3 runs: 7 to 8 s each on one H100.", "r²SCAN relaxation, in the large cell: 64 s on 32 vCPUs (AMD EPYC).", "r²SCAN relaxation, in the large cell: 7 s on one H100.", "PBE0 relaxation, in the main cell, 2 runs: 6 to 7 s each on one H100.", "PBE0 band edges, in the primitive cell (14 atoms): 19 s on 32 vCPUs (AMD EPYC)."]}